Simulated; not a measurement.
{"step": "CH3* → CH2* + H*", "covered_by": "CH3*, 6 in the cell, or 5.4 a nm²", "face": "CoSi₂(111)", "about": "Part of a network of reactions for the thermal atomic layer deposition of CoSi2 on itself. The slab was cut from the crystal at rev-vdW-DF2's lattice (a = 5.349 Å), and is 10.7 Å thick, with its lowest 50% of atoms held and Si outermost. In rev-vdW-DF2 it had the lowest surface energy of 18 endings of 9 low-index faces that aren't polar, each in its smallest cell, at chemical potentials midway between those of the film's equilibria with its two neighbouring solids. In rev-vdW-DF2's tests of this slab with Cl, CO and an adatom, a finer k-mesh than the energies' moved an energy of adsorption by up to 0.02 eV (1.6%), a wider cell (where the site was the same) by 0.01 eV (1.2%), and more held layers by 0.09 eV (7.5%), where the percentages are of those energies' mean size.", "method": "Plane-wave PAW DFT in our DFT code. rev-vdW-DF2 made the structures and vibrations, from starts that learned potentials proposed, and r²SCAN+rVV10, optB88-vdW and RPBE are single points on those structures. optB88-vdW is close kin to rev-vdW-DF2, so their agreement shows little. RPBE has no dispersion, so it binds large fragments too weakly, to the slab and to each other. A star marks what is adsorbed. Energies are electronic, with no zero-point energy unless they say so. PET-MAD ran with D3 dispersion. The slab is Co36Si72, with its lowest 54 atoms held, in a cell of 1.12 nm² by 25 Å, with a dipole correction. Its k-mesh is 2×2 shifted for structures and 3×3 shifted for energies, which are extrapolated from a Gaussian smearing of 0.2 eV. Each energy had a search for lower electronic states. rev-vdW-DF2's also tested for a magnet, and the other methods have spin only where it found one. In a bond or a structure the slab's atoms are marked (s) and the layer's (l), and z is from the slab's highest atom under the layer alone. Atoms count as bonded within 1.22 times the sum of their covalent radii plus 0.1 Å, and hollows of different stacking aren't told apart. Wavenumbers are with the slab held still, so by the reduced mass the stretch of a bond to one of its atoms is too low, by up to about half where that atom is much the lighter. The layer is held still too, so the stretch of a heavy atom's bond to one of its light atoms can be several times too low. The layer's copies are spectators, and whatever the equation names is added to them. Every structure has that same count, which stay whole on the slab but are arranged anew, and its energy is taken against the layer alone, as its own search arranged it, which needn't be the lowest way. What is added can squeeze the spectators into the rest of a small cell, which can cost more than on a wide face at this coverage. Only a metal atom that is added, bare or in a complex, may bond to spectators, and not if one of its ligands is their like. Any other bond to one counts as another species, and so as another step. Whether such a layer would form, or last at a process's temperature, isn't tested here. Each reactant and product is at its lowest found, in a cell of its own with the whole layer.", "the_layer_alone_in_rev-vdW-DF2": {"copies_by_their_bonds": {"C to 1 Si": 6}, "it_rebuilds_the_face": "It moves atoms of the slab by up to about 0.9 Å."}, "search": "The learned potential PET-MAD began 18 scans and 40 guesses with the bonds half made, tried tops in 64 further arrangements of the spectators, and refined the lowest. DFT tried 3 of its lowest paths, and a lower one may exist. Moves between sites, of the spectators too, are taken to be faster than the step.", "known_errors": ["Against 15 barriers of small molecules on Ru, Rh, Ir and NiAl, derived from measurements (three are those of functionals that match molecular beams, one of them RPBE), the mean absolute error was 0.41 eV (46% of the mean size) in rev-vdW-DF2, 0.50 (55%) in r²SCAN+rVV10, 0.35 (39%) in optB88-vdW and 0.16 (18%) in RPBE. On average rev-vdW-DF2 put the 7 from the gas 0.56 eV (77%) too low, the 5 splittings on the surface 0.29 eV (31%) too low and the 3 recombinations 0.28 eV (22%) too high. In rev-vdW-DF2, 29 differences between them of over 0.2 eV (0.87 on average) were 58% off, and 86% had the right sign. So rev-vdW-DF2 missed our pass mark (0.2 eV and 25%, with differences under 50% off and 85% right in sign). RPBE met it. Trends between faces are barely tested. No measured case had a halogen, a precursor or a large ligand, or was on Mo or a silicide.", "That check is of clean faces. Among spectators only two values were checked, water's binding among O on Ru and CO's barrier to burning among O on Rh (with 0.44 of a layer, against the measured 0.5), and the mean absolute error was 0.18 eV (20% of the mean size) in rev-vdW-DF2, 0.33 (37%) in r²SCAN+rVV10, 0.18 (21%) in optB88-vdW and 0.27 (30%) in RPBE. These are too few for a pass.", "A lower arrangement may exist. A fragment that is no step's reactant has seldom had such a start.", "Of 161 random states and tops on covered faces, a search twice as long from another seed found one lower by over 0.1 eV for 29 (18%), by 1.12 eV at most, and only a higher one for 25. It found one for 1 of the 2 that had none.", "In 14 random cases with no spin in the narrower cells, VASP's r²SCAN+rVV10 gave the saddles' heights over their two ends within 0.008 eV of this program's on average (1.0% of their mean size), and 0.04 eV at worst."], "outcome": "The top is a saddle that was converged on DFT's forces, with a negative curvature along its mode. DFT relaxations from its two sides gave the structures before and after it. Those could stop at 0.05 eV/Å, so either may be a shelf and no true minimum.", "top_above_the_reactants_eV": {"covered": {"rev-vdW-DF2": 1.07, "r²SCAN+rVV10": 1.16, "optB88-vdW": 1.08, "RPBE": 1.18, "range": "0.11 eV, 10% of their mean size (0.09 eV without RPBE)"}, "clean": {"rev-vdW-DF2": 0.73, "r²SCAN+rVV10": 0.67, "optB88-vdW": 0.83, "RPBE": 0.85}}, "top_above_the_products_eV": {"covered": {"rev-vdW-DF2": 0.55, "r²SCAN+rVV10": 0.47, "optB88-vdW": 0.65, "RPBE": 0.66, "range": "0.19 eV, 33% of their mean size (0.18 eV without RPBE)"}, "clean": {"rev-vdW-DF2": 0.41, "r²SCAN+rVV10": 0.42, "optB88-vdW": 0.43, "RPBE": 0.41}}, "reaction_energy_eV": {"covered": {"rev-vdW-DF2": 0.52, "r²SCAN+rVV10": 0.69, "optB88-vdW": 0.43, "RPBE": 0.52, "range": "0.26 eV, 48% of their mean size (0.26 eV without RPBE)", "signs": "agree"}, "clean": {"rev-vdW-DF2": 0.32, "r²SCAN+rVV10": 0.25, "optB88-vdW": 0.4, "RPBE": 0.43}}, "rise_of_the_top_from_the_clean_face_eV": {"rev-vdW-DF2": 0.04, "r²SCAN+rVV10": 0.28, "optB88-vdW": -0.08, "RPBE": 0.11, "range": "0.36 eV, 282% of their mean size (0.36 eV without RPBE)", "signs": "differ"}, "rates": {"about": "By transition-state theory, at kT/h over the highest in free energy of the top and the two sides, with no tunnelling, diffusion or count of equivalent paths. Where two fragments meet, a constant is per site, and is to be multiplied by both coverages. The adsorbate's atoms vibrate harmonically on a rigid slab, with imaginary modes and those under 50 cm⁻¹ raised to that, which understates the entropy of what is loosely bound. They leave out the layer's own vibrations and the entropy of its arrangements.", "°C": [200, 300, 400], "forward": {"rev-vdW-DF2_zero_point_change_to_the_top_eV": -0.14, "rev-vdW-DF2_prefactor_over_the_top_at_300_°C_per_s": "4.0e+12", "log10_rate_constant_per_s": {"rev-vdW-DF2": [2.7, 4.5, 5.7], "r²SCAN+rVV10": [1.7, 3.7, 5.0], "optB88-vdW": [2.5, 4.3, 5.6], "RPBE": [1.5, 3.5, 4.9], "range": [1.2, 1.0, 0.8], "range_without_RPBE": [1.0, 0.8, 0.7]}}, "backward": {"rev-vdW-DF2_zero_point_change_to_the_top_eV": -0.04, "rev-vdW-DF2_prefactor_over_the_top_at_300_°C_per_s": "1.1e+13", "log10_rate_constant_per_s": {"rev-vdW-DF2": [7.5, 8.5, 9.2], "r²SCAN+rVV10": [8.4, 9.3, 9.9], "optB88-vdW": [6.4, 7.6, 8.5], "RPBE": [6.3, 7.5, 8.4], "range": [2.1, 1.8, 1.5], "range_without_RPBE": [2.0, 1.7, 1.4]}}}, "in_rev-vdW-DF2": {"apart": {"CH3*": "C to 1 Si", "CH2*": "C to 1 Co and 1 Si", "H*": "H to 1 Si"}, "along_the_path": {"before": {"eV_against_the_top_on_the_structures_mesh": -1.02, "parting_C1–H3_Å": 1.1, "bonded": "C to 1 Si"}, "top": {"eV_against_the_top_on_the_structures_mesh": 0.0, "parting_C1–H3_Å": 1.74, "bonded": "C to 1 Co and 1 Si; H to 1 Co"}, "after": {"eV_against_the_top_on_the_structures_mesh": -0.09, "parting_C1–H3_Å": 2.24, "bonded": "C to 1 Co and 1 Si; H to 1 Co and 1 Si"}}, "at_the_top": {"bonds_to_the_slab_Å": {"C1–Si(s)": [1.83], "C1–Co(s)": [2.13], "H3–Co(s)": [1.52]}, "own_bonds_Å": {"C1–H2": 1.09, "C1–H4": 1.1}, "bader_charge_e": -0.9, "bader_charges_e": {"C1": -0.87, "H2": 0.03, "H3": -0.09, "H4": 0.03}, "work_function_eV": {"the_layer_alone": 4.24, "with_it": 4.14}, "wavenumbers_cm-1": "680i 195 281 345 626 696 853 952 1349 1863 3000 3074", "to_the_nearest_spectators_Å": ["H4–H(l) 2.22", "H2–H(l) 2.24", "H3–H(l) 3.08"], "structure_Å": "C1 0.00 0.00 1.41; H2 0.51 -0.76 2.02; H3 1.32 1.08 1.08; H4 -0.41 0.81 2.03; Co(s) 1.08 0.57 -0.33; Si(s) -1.01 -0.56 -0.01; H(l) -1.75 2.57 2.28; H(l) 2.58 -1.48 2.45; H(l) 3.78 2.49 2.28"}}, "notes_on_the_results": {"doubts": ["CH3*, with the layer, moves an atom of the slab by about 0.93 Å, so it doesn't simply lie on the face as that was cut.", "CH2*, with the layer, moves an atom of the slab by about 0.85 Å, so it doesn't simply lie on the face as that was cut.", "H*, with the layer, moves an atom of the slab by about 0.93 Å, so it doesn't simply lie on the face as that was cut.", "The top, with the layer, moves an atom of the slab by about 0.85 Å, so it doesn't simply lie on the face as that was cut.", "The top is taken against the reactant's rearranged layer too."]}, "run_times": ["a search for a fragment's layers with the learned potential PET-MAD (168 atoms): 4,833 s on 16 vCPUs (AMD EPYC).", "anneals by molecular dynamics, and relaxations with a learned potential, and not DFT (132 atoms): 98 s on one shared H100.", "relaxations with a learned potential, and not DFT (132 atoms): 2 s on one shared H100.", "rev-vdW-DF2 relaxation of a slab in our DFT code, 5 runs (132 atoms): 60 to 182 s each on 16 vCPUs (AMD EPYC).", "rev-vdW-DF2 single point on a slab in our DFT code, with a search for lower electronic states, 6 runs (132 to 136 atoms): 41 to 420 s each on 16 vCPUs (AMD EPYC, Intel Xeon).", "a search for a fragment's poses with the learned potential PET-MAD (112 atoms): 199 s on 16 vCPUs (AMD EPYC).", "a search for a step's saddles with the learned potential PET-MAD, 2 runs (112 to 136 atoms): 1,074 to 2,098 s each on 16 vCPUs (AMD EPYC).", "a search for a fragment's poses among spectators with the learned potential PET-MAD (136 atoms): 1,328 s on 16 vCPUs (AMD EPYC).", "rev-vdW-DF2 search for a saddle and its ends in our DFT code, with the learned potential PET-MAD choosing the steps (136 atoms): 1,331 s on 16 vCPUs (Intel Xeon).", "r²SCAN+rVV10 single point on a slab in our DFT code, with a search for lower electronic states, 3 runs (132 to 136 atoms): 166 to 630 s each on 16 vCPUs (AMD EPYC, Intel Xeon).", "optB88-vdW single point on a slab in our DFT code, with a search for lower electronic states, 3 runs (132 to 136 atoms): 53 to 156 s each on 16 vCPUs (AMD EPYC, Intel Xeon).", "RPBE single point on a slab in our DFT code, with a search for lower electronic states, 3 runs (132 to 136 atoms): 34 to 66 s each on 16 vCPUs (AMD EPYC, Intel Xeon).", "rev-vdW-DF2 force constants of an adsorbate by finite differences in our DFT code (136 atoms): 502 s on 16 vCPUs (AMD EPYC)."]}